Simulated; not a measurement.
{"property": "adsorption energy", "adsorbate": "H2O2", "adsorbate_name": "hydrogen peroxide", "adsorbate_formula": "H2O2", "surface": "a free monolayer of MoS₂", "series": ["Adsorption of oxidants on a free monolayer of MoS₂, changing the oxidant", "Adsorption of H2O2 on layered materials, changing the material"], "definition": "The energy of the slab with one adsorbate, less those of the relaxed clean slab and the free adsorbate, so that a negative one means binding. It has no zero-point, thermal or spin–orbit term.", "method": "Plane-wave PAW DFT, with a dipole correction and Gaussian smearing of 0.01 eV, extrapolated to none. r²SCAN+rVV10 relaxed the slabs at a cutoff of 570 eV with a shifted 2×2 mesh. rev-vdW-DF2, RPBE-D3, HSE06-D3 and ωB97M-V are self-consistent single points on those structures, at 510 eV (570 for ωB97M-V). D3 is the dftd3 library's, with zero damping for RPBE and Becke–Johnson damping for HSE06. The free adsorbate is in a box, at Γ. The DFT code's cutoffs are the middle of a smooth edge, and its single points have its search for lower electronic states. The slab's runs have no spin, and that with the adsorbate was tested for a magnetic state.", "slab": "The sheet has the bulk crystal's lattice, and one atom is held so that it can't drift. Its cell has 32 S and 16 Mo, and one adsorbate on one side, which is 0.72 per nm².", "search": "The learned potential PET-MAD with D3 proposed poses from 80 starts and 48 further moves. DFT took a few steps in 10 trials, and went on to relax 4. The search was for the whole molecule, and didn't look for its reactions, whose products may lie much lower. Starts were put in contact, so a barrier may lie between the gas and a structure here.", "known_errors": "Against 9 measured energies of hydrocarbons, N₂ and CO on graphite or graphene, r²SCAN+rVV10 passed our check. It missed them by 0.01 eV on average (3% of their mean), and changes between like cases by 0.02 eV (7%). The other methods' errors in the energies were 6% in rev-vdW-DF2 and 6% in RPBE-D3. No other layered crystal was checked, so this case counts as unchecked. In 76 adsorptions of molecules on silicon and, less often, its oxide and nitride, mostly weak ones, the mean differences from our values corrected to CCSD(T) were 8% (0.05 eV) for r²SCAN+rVV10, 10% for rev-vdW-DF2, 12% for ωB97M-V, 15% for RPBE-D3 and 17% for HSE06-D3. In 70 random cases, two searches that were at least as thorough as this one differed by over 0.05 eV in five (by up to 1.2 eV, or about 50%), and in a sixth only one of them found a minimum with the molecule whole. So a lower structure is missed in a few per cent or more. In 25 cases, 1.3 to 2 times the area moved the energy by 0.02 eV on average (1%), and 0.19 at most. In 27 cases on nine crystalline faces, a slab half as thick again moved it by 0.01 eV on average (1%) and 0.08 at most, but on rutile TiO₂(110) the thickness moved it by up to 0.3 eV (12%).", "adsorption_energy_eV": {"r²SCAN+rVV10": -0.23, "rev-vdW-DF2": -0.2, "RPBE-D3": -0.2, "HSE06-D3": -0.23, "ωB97M-V": -0.22}, "agreement": "The 5 functionals agree on the sign. They span 0.03 eV, or 13% of r²SCAN+rVV10's value.", "in_r²SCAN+rVV10": {"geometry": {"about": "A bond here is a distance within 0.4 Å of the sum of two covalent radii, or 0.3 Å with H.", "binding": "No atom of it is within bonding distance of the surface. It donates 2 hydrogen bonds.", "hydrogen_bonds_ang": [{"adsorbate O–H···S": 2.57}, {"adsorbate O–H···S": 2.63}], "height_of_its_lowest_O_over_the_outermost_S_ang": 2.85, "its_most_changed_bonds_free_and_adsorbed_ang": {"O–H": [[0.965, 0.969], [0.966, 0.97]], "O–O": [[1.451, 1.449]]}, "largest_move_in_the_slab_but_for_H_ang": {"S": 0.01}, "shortest_distance_to_its_periodic_images_ang": 10.43}, "parts_of_the_energy_eV": {"straining_the_slab": 0.0, "straining_the_adsorbate": 0.01, "joining_the_two_in_those_shapes": -0.24}, "rVV10's_term_within_the_whole_eV": -0.12, "bader_charges_e": {"net_on_the_adsorbate's_atoms": -0.02, "at_its_closest_bonds_before_and_after": {"adsorbate H (which had bonds to 1 O)": [0.57, 0.56], "surface S (which had bonds to 3 Mo)": [-0.66, -0.68]}}, "dipole_of_the_free_adsorbate_debye": 1.75, "shift_of_the_vacuum_level_on_adsorption_eV": 0.45, "vibrations": {"about": "Harmonic and unscaled. The slab is fixed. Modes against the surface are rough, and those under 100 cm⁻¹ aren't listed.", "free_per_cm": [3758, 3757, 1439, 1333, 942, 377], "adsorbed_per_cm": [3691, 3674, 1435, 1333, 939, 396, 141, 103], "change_of_zero_point_energy_on_adsorption_eV": 0.02}, "other_relaxed_structures": [{"binding": "No atom of it is within bonding distance of the surface. It donates 1 hydrogen bond.", "energy_from_the_same_zero_eV": -0.23}, {"binding": "No atom of it is within bonding distance of the surface, and it has no ordinary hydrogen bond.", "energy_from_the_same_zero_eV": -0.2}], "structure": {"about": "In Å, from the slab's nearest atom, with z along the outward normal.", "cell_ang": [[12.693, 0.0, 0.0], [-6.346, 10.992, 0.0], [0.0, 0.0, 20.0]], "adsorbate": ["O 1.62 -0.79 2.85", "O 1.48 0.65 2.94", "H 2.46 -0.86 2.38", "H 0.74 0.79 2.33"], "nearest_atoms_of_the_slab": ["S 0.00 0.00 0.00", "S 3.18 0.00 0.00", "S 1.59 2.75 0.01", "S 1.59 -2.75 0.00", "S 4.76 -2.75 0.00", "S -1.58 2.75 0.00", "Mo 1.59 0.92 -1.55", "Mo 3.18 -1.84 -1.55", "Mo -1.58 0.92 -1.55", "S -3.17 0.00 0.00"]}}, "orbital_levels_from_the_vacuum_eV": {"about": "A thin slab's edges differ from a thick crystal's, and may be those of either face. An empty level within 1.2 eV of the vacuum is left out.", "r²SCAN+rVV10": {"clean_slab_over_the_whole_zone": {"highest_filled": -6.16, "lowest_empty": -4.4}, "free_adsorbate": {"highest_filled": -6.84}, "clean_slab_on_the_mesh": {"highest_filled": -6.19, "lowest_empty": -4.34}, "with_the_adsorbate_on_the_mesh": {"highest_filled": -6.63, "lowest_empty": -4.78, "shares_of_those_on_the_adsorbate": [0.01, 0.0]}}, "HSE06": {"clean_slab_over_the_whole_zone": {"highest_filled": -6.38, "lowest_empty": -4.23}, "free_adsorbate": {"highest_filled": -7.98}, "clean_slab_on_the_mesh": {"highest_filled": -6.44, "lowest_empty": -4.16}, "with_the_adsorbate_on_the_mesh": {"highest_filled": -6.91, "lowest_empty": -4.63, "shares_of_those_on_the_adsorbate": [0.0, 0.0]}}}, "runs_below": "They are those on the slab with its adsorbate, and any that ran out of memory. The references' had like inputs, and are left out with their warnings. The first steps were stopped after six on purpose, which the DFT code can call a failure.", "run_times": ["search for poses with the learned potential PET-MAD-S 1.6.0 and D3 (52 atoms): 335 s on 16 vCPUs (Intel Xeon).", "r²SCAN+rVV10 first steps from several poses in the DFT code, 3 runs (52 atoms): 216 to 457 s each on 8 vCPUs (AMD EPYC).", "r²SCAN+rVV10 relaxation, 4 runs (52 atoms): 51 to 428 s each on 8 vCPUs (AMD EPYC).", "r²SCAN+rVV10 forces at displaced structures, for vibrations, in the DFT code (52 atoms): 951 s on 8 vCPUs (AMD EPYC).", "r²SCAN+rVV10 single point, 3 runs (52 atoms): 443 to 578 s each on 8 vCPUs (AMD EPYC).", "rev-vdW-DF2 and RPBE single points (52 atoms): 61 s on 8 vCPUs (AMD EPYC).", "HSE06 single point (52 atoms): 20 s on one H100.", "ωB97M-V single point (52 atoms): 33 s on one H100."]}